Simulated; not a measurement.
{"formula": "Y2ScNi", "space_group": "Pnma", "property": "Bader charges", "method": {"name": "r²SCAN, with Bader's analysis of the density", "program": "our DFT code", "known_error": "In our tests on over 100 crystals, our DFT code's and VASP's mean charges of an element differed by 0.01 e in the median, and by about 0.3 e at most, in perchlorates, where our DFT code's match a calculation with all the electrons."}, "notes": ["A Bader charge is not an oxidation state: in a salt it's usually smaller, and in an alloy it also counts how the atoms share the space.", "Our own script averages the atoms' charges, and gives any maximum of the density on a bond between two like atoms of a non-metal or metalloid to those atoms.", "Electrons between the atoms, as in an electride, count as an atom's unless the density has a maximum there."], "caution": "Some of these results are doubtful; see the notes after them.", "structure": {"cell": {"a": 6.675, "b": 9.362, "c": 6.257}, "sites": [["Y", "8d", 0.1869, 0.0658, 0.1846], ["Sc", "4c", 0.0445, 0.25, 0.6421], ["Ni", "4c", 0.3973, 0.25, 0.4798]], "relaxed_in": "r²SCAN", "starting_structure": "a calculated one from the Alexandria database"}, "values": {"mean_charges_e": {"Y": null, "Sc": null, "Ni": -2.81}, "mean_basin_volumes_Å3": {"Y": 21.2, "Sc": 17.6, "Ni": 34.2}, "electrons_outside_the_atoms_per_formula_unit": null}, "ground_state": {"method": "r²SCAN", "program": "our DFT code", "energy_above_hull_meV_per_atom": 35, "magnetic_order": "none"}, "notes_on_the_results": {"notes": ["The density has maxima away from the nuclei, whose 0.36 electrons per formula unit belong to no atom.", "Some are so faint that a small change of the density could remove them. Y has +1.09 e with them and about +0.97 without and Sc has +1.00 e with them and about +0.88 without, so these charges are not settled.", "The basins leave out 4% of the cell, where the density is under 0.001 electrons per bohr³ or belongs to no atom."]}, "run_times": {"this_property": ["Our DFT code, r²SCAN single point with Bader charges (16 atoms, 240 k-points): 27 s on 16 vCPUs (AMD EPYC)."]}}